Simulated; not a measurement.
{"material": "amorphous B₅₆La₃₇Si₇ oxynitride with 30% N", "nominal_atomic_percent": {"B": 23.99, "La": 15.85, "N": 17.15, "O": 40.02, "Si": 3.0}, "how_its_cells_were_made": "The learned potential PET-MAD-S 1.6 cooled 6 melts of about 98 atoms (starting temperature 3700 to 4400 K) at 100 to 120 K/ps, with its pressure corrected to DFT's, to 45% of their starting temperature, and then to 300 K in a few ps. VASP, in r²SCAN+rVV10 without spin, then relaxed each glass's atoms and volume at 0 K. Springs kept the hot anions from pairing. So fast a quench leaves more disorder than a real glass has, and the composition may really crystallise or unmix.", "caution": "Some of these results are doubtful; see the notes after them.", "cell": "Number 5 of 6. One cell's values scatter about the glass's.", "atoms_in_the_cell": {"B": 24, "La": 15, "N": 17, "O": 39, "Si": 3}, "structure": {"method": "A learned potential's quench, last relaxed in r²SCAN+rVV10 by our DFT code.", "cubic_cell_side_angstrom": 10.82, "positions_angstrom": {"B": [[9.12, 1.35, 5.11], [9.15, 7.93, 7.49], [6.87, 7.87, 2.83], [1.44, 5.73, 10.58], [9.51, 3.51, 5.7], [5.23, 3.14, 3.87], [10.56, 6.37, 8.73], [1.51, 1.13, 8.74], [6.16, 2.2, 10.48], [7.32, 4.44, 10.33], [0.86, 9.96, 3.04], [3.56, 2.21, 9.66], [4.82, 8.36, 7.83], [1.24, 4.33, 3.84], [0.79, 3.92, 1.45], [3.42, 9.83, 5.38], [3.4, 7.39, 6.26], [2.72, 0.49, 1.55], [1.51, 8.39, 4.75], [7.67, 1.19, 0.43], [4.92, 3.31, 6.21], [10.08, 5.69, 4.16], [9.61, 5.76, 6.58], [7.88, 8.47, 0.75]], "La": [[1.47, 8.85, 7.7], [9.47, 6.08, 1.11], [8.89, 8.9, 4.84], [4.95, 10.11, 10.08], [3.71, 3.63, 1.43], [9.27, 10.06, 9.51], [2.39, 1.73, 4.64], [4.01, 8.28, 2.79], [9.88, 3.37, 8.98], [7.2, 1.47, 7.23], [2.39, 4.36, 7.53], [6.4, 6.12, 8.14], [7.12, 5.11, 4.75], [10.15, 1.77, 2.48], [5.96, 0.55, 3.51]], "N": [[2.87, 8.33, 5.29], [1.24, 3.39, 2.73], [10.51, 5.41, 7.64], [4.29, 10.23, 4.38], [3.0, 1.07, 8.92], [6.77, 2.09, 1.14], [8.65, 6.86, 6.62], [9.67, 4.91, 5.32], [10.13, 7.74, 8.54], [8.11, 0.51, 5.03], [0.19, 5.84, 10.0], [4.17, 2.31, 3.39], [3.82, 2.47, 6.62], [5.84, 4.07, 2.93], [2.77, 10.66, 6.39], [5.89, 2.97, 5.17], [10.07, 2.31, 5.06]], "O": [[1.56, 4.97, 0.95], [9.01, 1.31, 8.48], [3.14, 3.48, 9.68], [9.2, 6.58, 3.6], [2.48, 1.59, 0.84], [3.93, 6.05, 1.63], [7.16, 9.38, 0.09], [10.42, 10.22, 3.4], [5.24, 0.34, 7.71], [1.52, 8.76, 3.35], [10.49, 3.49, 0.79], [2.59, 6.59, 6.95], [7.07, 9.19, 3.15], [5.11, 4.58, 6.79], [3.81, 10.5, 1.56], [0.78, 10.8, 8.96], [8.11, 5.25, 9.59], [1.58, 0.18, 2.46], [5.17, 5.91, 10.02], [0.48, 5.52, 3.56], [1.84, 4.1, 5.02], [4.75, 7.58, 6.65], [7.29, 7.45, 1.57], [2.59, 6.36, 10.14], [3.7, 8.85, 8.4], [8.91, 0.79, 0.68], [0.4, 8.37, 5.47], [6.19, 7.06, 3.67], [4.78, 1.94, 10.37], [4.24, 8.2, 0.38], [7.43, 4.63, 0.86], [0.99, 2.31, 8.28], [6.94, 0.99, 10.04], [8.78, 9.25, 7.21], [8.56, 3.42, 6.71], [6.02, 8.4, 8.45], [9.23, 8.32, 0.6], [6.67, 3.37, 9.75], [8.46, 3.48, 2.93]], "Si": [[7.12, 3.51, 2.05], [4.05, 6.61, 0.11], [3.75, 0.9, 7.34]]}}, "density": {"method": "The volume that VASP's r²SCAN+rVV10 gave after the learned potential's quench.", "known_error": "It was 4% from the measured density (root mean square) in 45 oxide glasses and dense films.", "g_per_cm3": 4.31}, "thermal_conductivity": {"method": "Calculated by the harmonic theory of Allen and Feldman, in r²SCAN+rVV10 without spin, by our plane-wave PAW DFT code. That relaxed the cell's atoms again at its volume, to 0.003 eV/Å, and found its force constants by perturbation theory, at 500 eV and Γ. They were interpolated to 4×4×4 wavevectors, with the long-ranged forces of the Born charges. A mode's diffusivity sums its couplings to the others by the heat flux, and we gave that sum's delta function a Gaussian's standard deviation of 1.5 meV, which is four spacings of the lower half of the modes. The modes have Bose–Einstein statistics, and the structure is frozen at every temperature. Anharmonicity, the long free paths of sound waves, any electrons' heat and a film's interfaces are left out.", "known_error": "It usually reads low, and it failed its check on films. For about 55 bulk oxide glasses at room temperature, it gave a median 0.8 of the measured value, and 0.65 to 1.1 for eight in ten. About a quarter of those were measured as diffusivities, which we multiplied by our own heat capacities. For 19 oxide and nitride films the median was 0.8 too, but that range was 0.5 to 1.6, and it predicted the changes between one laboratory's films no better than assuming none. In–Zn and In–Ga–Zn oxides read 0.45 to 0.75, and no oxide of Hf or Zr could be checked. Other temperatures are nearly unchecked, and the cold values can be much lower still, as Si₃N₄'s was at 100 K.", "cautions": ["Some of these results are doubtful; see the notes after them."], "at_300_k_w_per_m_k": 0.527, "along_x_y_and_z_at_300_k_w_per_m_k": [0.483, 0.531, 0.567], "by_temperature_w_per_m_k": {"100 K": 0.323, "150 K": 0.408, "200 K": 0.462, "250 K": 0.499, "300 K": 0.527, "400 K": 0.566, "500 K": 0.592, "600 K": 0.611}, "notes_on_the_results": {"cautions": ["In this cell, some interpolated modes away from Γ are imaginary, and are left out."]}}, "dielectric_response": {"method": "Perturbation theory in r²SCAN+rVV10 by our DFT code, on a shifted 2×2×2 mesh, with the ions' part from the harmonic modes at Γ. One soft mode can dominate that part in a cell.", "known_error": "These weren't themselves checked against measurements. In 356 oxide cells both constants were a median 2% above those of a method in VASP, whose static constant erred by about 25% against measured oxides. That one was 1.6 to 1.8 times too high for five of nine films with much La or Zr, and only 0.4 to 0.6 of the four highest measured constants, those of Nb₂O₅, SrTa₂O₆, LaLuO₃ and a bismuth borate.", "electronic_dielectric_constant": 3.65, "static_dielectric_constant": 13.7, "mean_born_charges_e": {"B": 2.03, "La": 4.04, "N": -2.36, "O": -2.02, "Si": 3.19}}, "notes_on_the_results": {"caution": ["In this cell, as last relaxed in r²SCAN+rVV10 by our DFT code, boron has only two neighbours within 2 Å at 1 of 24 sites. The learned potential's fast quench often leaves such atoms, which a real glass needn't have. In r²SCAN+rVV10, cells with them typically have a harmonic mode at 1,800 to 2,100 cm⁻¹, which cells without them lack."]}, "run_times": ["r²SCAN+rVV10 relaxation, perturbation theory with a field and Allen–Feldman sums in our DFT code (98 atoms): 461 s on 16 vCPUs (AMD EPYC)."]}